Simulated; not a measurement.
{"formula": "K2ZrSi3O9", "space_group": "P6_3/m", "property": "point defect", "of": {"defect": "Zr on Si's site"}, "method": {"name": "HSE06 supercell at one k-point, with the atoms held where r²SCAN left them after a search in PBEsol, and corrected for its size", "program": "VASP 6.6.1, with our DFT code for the band gap and the permittivities, and pydefect 0.10.1 for the correction"}, "notes": ["Charges from +2 to −4 were calculated, in a supercell of 90 atoms whose images lie 10.2 Å apart. There, at one mean-value k-point, away from Γ, VASP relaxed 24 defect structures with PBEsol, and then, with r²SCAN, the best at each charge that the defect held. A relaxation stops, often at its first step in the second functional, once it is predicted to gain under 4 meV more in the first or 8 meV in the second, and that gain is counted. One that runs out of steps may have up to 50 meV left. The size correction (after Kumagai and Oba) uses a static permittivity of 8.8 to 9.4 by axis.", "VASP then ran HSE06 on five of the defect's structures and on the perfect cell, with the atoms held. Those are the states that were stable in r²SCAN or might become so, with any other spin that lay lowest in PBEsol but that neither of the two could hold, and the hybrid hasn't tested any other charge. The valence-band top is the perfect cell's highest level, moved by r²SCAN's step from its k-point to the true top, and the gap of 6.7 eV is HSE06's by our DFT code.", "An electron that might trap itself beside it wasn't sought. Only the nearest neighbours are listed, so longer bonds may be left out.", "The remaining notes are on the crystal's structure and ground state.", "The gap in r²SCAN is typically 20 to 30% too narrow, by our tests."], "caution": "Some of these results are doubtful; see the notes after them.", "structure": {"cell": {"a": 6.927, "c": 10.242}, "sites": [["K", "4f", "1/3", "2/3", 0.0547], ["Zr", "2b", 0, 0, 0], ["Si", "6h", 0.3859, 0.1241, 0.25], ["O", "6h", 0.4841, 0.3949, 0.25], ["O", "12i", 0.0161, 0.7611, 0.6167]], "relaxed_in": "r²SCAN", "starting_structure": "a measured one from the Crystallography Open Database"}, "values": {"host_band_gap_eV": 6.68, "stable_charges": null, "transition_levels": [{"charges": "+1/0", "above_valence_band_eV": null, "below_conduction_band_eV": null}, {"charges": "0/-1", "above_valence_band_eV": 5.95, "below_conduction_band_eV": 0.73}, {"charges": "-1/-2", "above_valence_band_eV": 6.29, "below_conduction_band_eV": 0.39}, {"charges": "-2/-3", "above_valence_band_eV": 6.49, "below_conduction_band_eV": 0.18}]}, "ground_state": {"method": "r²SCAN", "program": "our DFT code", "energy_above_hull_meV_per_atom": 0, "magnetic_order": "none"}, "notes_on_the_results": {"notes": ["The study in r²SCAN has these doubts. At a charge of +1, but for the move of the valence-band top to HSE06's, holes are bound hardly more deeply than in the perfect crystal, if at all, and may lie on the host. So that charge isn't counted. Whether a charge more positive than 0 is stable isn't known, since that turns on an energy that this method can't give. The hybrid ran only on its structures, so a level beside a charge of +1 isn't settled here either.", "As the Fermi level rises through the gap, the defect's charge seems to go from +1 to 0, then −1, then −2, then −3. (+1/0) isn't settled, and came out 0.68 eV above the valence-band top and 6.00 eV below the conduction-band bottom. (0/−1) lies 5.95 eV above the valence-band top and 0.73 eV below the conduction-band bottom. (−1/−2) lies 6.29 eV above the valence-band top and 0.39 eV below the conduction-band bottom. (−2/−3) lies 6.49 eV above the valence-band top and 0.18 eV below the conduction-band bottom.", "Counting from the valence-band top, the study from r²SCAN's energies, in the same gap, has (+1/0) at 0.92 eV; (0/−1) at 5.84 eV; (−1/−2) at 6.23 eV; (−2/−3) at 6.41 eV. Not all of that study's levels are settled.", "At a charge of 0, it has 4 O at 1.95 to 2.07 Å, where Si had 4 O at 1.60 to 1.65 Å, and lies 0.6 Å off the site. At a charge of −1, with one unpaired electron and 84% of the atoms' spin on two Zr, it has 4 O at 1.99 to 2.14 Å, where Si had 4 O at 1.60 to 1.65 Å, and lies 0.6 Å off the site. At a charge of +1, with one unpaired electron and 57% of the atoms' spin on one O, it has 5 O at 1.94 to 2.35 Å, where Si had 4 O at 1.60 to 1.65 Å, and lies 0.8 Å off the site. At a charge of −2, it has 4 O at 1.95 to 2.17 Å, where Si had 4 O at 1.60 to 1.65 Å, and lies 0.7 Å off the site. At a charge of −3, with one unpaired electron and 71% of the atoms' spin on two Zr, it has 4 O at 2.03 to 2.18 Å, where Si had 4 O at 1.60 to 1.65 Å, and lies 0.6 Å off the site, and one Si atom has moved 1.0 Å towards the defect's site.", "At a charge of +1, HSE06 leaves a force of 1.3 eV/Å, net of any in the perfect cell, on an atom, so that state might gain up to some tenths of an eV by relaxing.", "Where Zr has a partly filled d or f shell, its levels are less sure, since its structures and spins come from semilocal functionals, and a hybrid too can misplace such a shell. That near the conduction-band bottom, and at so high a charge, (−2/−3) may not lie in the gap at all, given the error of the correction for the cell's size.", "The charge −2 is stable by only 0.10 eV, which is within this method's error, so it may not be stable at all. In the study in r²SCAN, the last electron at a charge of −1, −2 and −3 is bound hardly more deeply, if at all, than one that traps itself in the perfect crystal, which gains 0.80 eV with its self-interaction avoided. So it may belong or pass to the host, and those charges may not be stable. HSE06 often makes so wide a gap too narrow, by a few tenths of an eV or, in the widest, by over 2 eV, so levels may lie further from one edge or both than is given, and one just inside the true gap may be missed."], "on_the_method": {"known_error": "This sort of defect wasn't checked systematically, but donors' levels deeper than 0.1 eV were 0.3 eV from measured ones on average, and anion vacancies' 0.5 eV."}}, "run_times": {"this_property": ["Our DFT code, r²SCAN single point (30 atoms, 48 k-points): 14 s on 4 vCPUs (Intel Xeon 6975P-C).", "Our DFT code, HSE06 single point with band energies (30 atoms, 18 k-points, bands at 1 k-point): 97 s on 16 vCPUs (Intel Xeon).", "Our DFT code, r²SCAN single point with band energies (30 atoms, 75 k-points, bands at 4 k-points): 9 s on 16 vCPUs (Intel Xeon).", "Our DFT code, r²SCAN DFPT Γ-point phonons, permittivity and Born charges with their ground state (30 atoms, 48 k-points, further k-points of its own for the field's response): 2.6 min on 16 vCPUs (Intel Xeon).", "pydefect, finite-size charge corrections, 31 runs: 2 to 3 s each on 4 vCPUs, summing to 81 s.", "Its runs, timed or not, include those on the perfect crystal, and the semilocal search for the defect's structures."]}}